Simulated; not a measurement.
{"formula": "Li2MgSi", "space_group": "P-43m", "property": "lattice thermal conductivity", "of": {"temperature_K": 600}, "method": {"name": "the phonons' Boltzmann equation with three-phonon, four-phonon and isotope scattering, and wave-like tunnelling between branches, on forces from r²SCAN", "program": "The DFT code, phono3py 4.13 and FourPhonon 1.3, with our own scripts for the force constants", "known_error": "In our tests near 300 K, some in PBEsol, crystals that were too anharmonic for this method or had imaginary modes came out at 0.3 to 4 times the measured value."}, "notes": ["The crystal is taken as perfectly ordered, and any mixing of its elements on one kind of site, as in a solid solution, would usually lower the conductivity, and greatly if their masses differ widely.", "An element's sites are numbered in the order in which the structure lists them.", "Wavevectors q are in the reciprocal axes of the conventional cell.", "The remaining notes are on the crystal's structure and ground state.", "A real form can lie above another if it is made at high pressure or temperature. DFT can also misrank two forms, as r²SCAN puts rutile above anatase, and hcp Co above bcc."], "caution": "Some of these results are doubtful; see the notes after them.", "values": {"conductivity_W_per_m_K": null}, "structure": {"cell": {"a": 6.348}, "sites": [["Li", "1a", 0, 0, 0], ["Li", "3d", 0.5, 0, 0], ["Li", "4e", 0.227, 0.227, 0.227], ["Mg", "1b", 0.5, 0.5, 0.5], ["Mg", "3c", 0, 0.5, 0.5], ["Si", "4e", 0.7526, 0.7526, 0.7526]], "relaxed_in": "r²SCAN", "starting_structure": "a calculated one from the Materials Project"}, "ground_state": {"method": "r²SCAN", "program": "dft", "energy_above_hull_meV_per_atom": 7, "magnetic_order": "none"}, "notes_on_the_results": {"notes": ["The conductivity isn't settled, since at 600 K the calculated widths of its phonons are on average 9.8% of their frequencies, and we trust this perturbation theory only up to 8%. The fitted force constants give no imaginary phonon.", "The solution itself came to 2.07 W/(m K), as a mean over directions. That and the figures below may be far off, and count as no values. In our tests, crystals that were too anharmonic mostly came out at 0.4 to 0.9 times their measured conductivities, but CuI at 4 times. The force constants were fitted to the forces in 54 randomly displaced supercells, with Born charges found by perturbation theory with r²SCAN.", "The heat capacity is 2.50 MJ/(m³ K). In displacements as large as classical thermal motion's, the cubic forces are 29% of the harmonic ones. The strongest bonds set that figure, which says little of a loosely held atom. Over all the modes, most of which carry little heat, the phonons' widths are on average 9.8% of their frequencies. Four-phonon collisions make 17% of the scattering of those that carry the heat.", "Half of the heat is carried by phonons below 84 cm⁻¹, and nine tenths below 220, in a spectrum that reaches 446. Half is carried by free paths of over 6.1 nm, in modes that hold 0.78% of the heat capacity. Half is carried by phonons that are faster than 4.6 km/s, and half by those that live longer than 1.2 ps. These medians follow whichever modes still carry the heat, so more scattering can raise them.", "By frequency, in steps of 50 cm⁻¹ from zero, the shares of the heat are 15, 47, 18, 7, 7 and 3%, with 4% above 300. By branch, counted from the lowest at each wavevector, the first 6 carry 29, 17, 23, 2, 1 and 5%, and the other 42 together 24%.", "These are the 8 modes with the largest shares of the heat on this mesh of 343 wavevectors, each with its number of equivalent wavevectors, its frequency, speed and lifetime, and their joint share: branch 3 at q = (1/7, 0, 0), ×6, 50 cm⁻¹, 6.6 km/s, 6.9 ps, 12.5%; branch 1 at q = (2/7, 1/7, 0), ×24, 67 cm⁻¹, 5.0 km/s, 2.0 ps, 5.6%; branch 3 at q = (1/7, 1/7, 0), ×12, 84 cm⁻¹, 7.3 km/s, 1.4 ps, 5.5%; branch 1 at q = (1/7, 1/7, 0), ×12, 37 cm⁻¹, 3.3 km/s, 6.6 ps, 5.0%; branch 2 at q = (1/7, 1/7, 0), ×12, 61 cm⁻¹, 5.6 km/s, 2.2 ps, 5.0%; branch 2 at q = (1/7, 0, 0), ×6, 43 cm⁻¹, 5.6 km/s, 3.6 ps, 4.8%; branch 1 at q = (1/7, 0, 0), ×6, 43 cm⁻¹, 5.6 km/s, 3.6 ps, 4.8%; branch 2 at q = (2/7, 1/7, 0), ×24, 93 cm⁻¹, 4.8 km/s, 1.0 ps, 2.7%. The modes nearest Γ also stand for the longer waves that the mesh misses, so their shares, and those of the lowest frequencies, depend on the mesh. The four-phonon rates are sampled at random, so the lifetime and share of a mode that is scattered mostly that way can be far off.", "It would be 14% higher without four-phonon scattering, the same with one isotope of each element, and the same by relaxation times. Tunnelling between modes gives 41% of it, or 0.84 W/(m K), which is left out of the shares of the heat above. Our own correction for the longest sound waves, which phono3py's mesh samples poorly, gives 10% of the conductivity. In grains of 100 nm, whose walls scatter every phonon, it is 1.93 W/(m K), or 93% as much. That includes 0.84 W/(m K) of tunnelling, which was calculated again with the walls' scattering added to the modes' widths. Of the heat in those grains, tunnelling aside, half is carried below 88 cm⁻¹ and nine tenths below 226, and the lowest three branches carry 65%. Tunnelling isn't calculated again for the mean values without four-phonon scattering and with one isotope of each element, but is held at 0.84 W/(m K).", "By the fitted force constants, the lowest optical mode at Γ is 98 cm⁻¹, with 39% of its kinetic energy on Li (33% on Li3), 34% on Mg (34% on Mg2) and 26% on Si; and the lowest mode of the waves that double the cell, at M, is 89 cm⁻¹, with 36% of its kinetic energy on Li (26% on Li3), 34% on Mg (34% on Mg2) and 30% on Si. A mode can be low because its atoms are heavy, so these shares needn't show which atom is held most loosely.", "At 600 K its phonons are strongly damped. Heat then also shifts their frequencies, which is left out, and can change the value by a third or more.", "A separate calculation of its harmonic spectrum, by frozen waves, found no imaginary mode at its own wavevectors.", "The remaining notes are on the crystal's structure and ground state.", "The crystal lies 7 meV per atom above another structure of this formula, one from our own calculations in space group P6_3mc.", "In r²SCAN, a gap as narrow as this crystal's is often half the real one, or less."]}, "run_times": {"this_property": ["Drawing of randomly displaced supercells: 1 s on 4 vCPUs (AMD EPYC).", "r²SCAN single point, 58 runs: from 9 s (48 atoms, 3×3×3 k-mesh) to 43 s (80 atoms, 48 k-points) on 16 vCPUs (AMD EPYC), summing to 18 min.", "r²SCAN DFPT permittivity and Born charges with their ground state (16 atoms, 256 k-points, 18×18×18 k-mesh for the density and further k-points of its own for the field's response): 50 s on 16 vCPUs (AMD EPYC).", "phono3py and FourPhonon, phonon Boltzmann transport with three-phonon scattering and randomly sampled four-phonon processes, after a fit of force constants to given forces (16 atoms, 343 three-phonon q-points): 76 s on 16 vCPUs (AMD EPYC).", "Together these used 5.3 vCPU-hours."]}}